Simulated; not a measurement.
{"formula": "MnGa2Br2Cl6", "space_group": "C2/m", "property": "refractive index and optical absorption", "method": {"name": "r²SCAN+U+rVV10 by independent particles, moved to HSE06's gap, without excitons, local fields, phonons or spin–orbit coupling", "program": "dft", "known_error": "We have no test on magnets, and in our tests on 54 other crystals with direct gaps over 1.2 eV, it missed the refractive index measured below the gap by 3% on average."}, "notes": ["In a magnet one shift for all transitions is crude, and those within an ion's own shell, which colour many such crystals, are missing. Local fields would lower the index and the absorption most for light polarised perpendicular to its chains.", "The onsets share the error of HSE06's gap. We have no test on such salts of divalent manganese, and in our tests on ten ionic halides without moments, to which it gave 4 to 6 eV, HSE06 was 1.1 to 2.6 eV narrower than the measured band gap.", "The remaining notes are on the crystal's structure and ground state.", "In our tests on five chlorides and bromides, the gap in r²SCAN with a U was up to 1.5 eV too narrow.", "r²SCAN+U+rVV10 can choose the wrong magnetic order, or give one to a crystal that really has none."], "caution": "The crystal's structure or ground state is in some doubt; see the notes after the results.", "structure": {"cell": {"a": 12.009, "b": 8.458, "c": 5.953, "beta": 94.5}, "sites": [["Mn", "2a", 0, 0, 0], ["Ga", "4i", 0.1959, 0, 0.6346], ["Br", "4i", 0.3796, 0, 0.7546], ["Cl", "4i", 0.1806, 0, 0.2624], ["Cl", "8j", 0.0973, 0.199, 0.7608]], "relaxed_in": "r²SCAN+U+rVV10 (U = 1.7 eV on Mn)", "starting_structure": "a calculated one from the Open Quantum Materials Database"}, "values": {"refractive_index_at_long_wavelengths": 1.78, "electronic_permittivity": 3.15, "refractive_index_at_589_nm": 1.81, "refractive_index_at_589_nm_by_polarisation": {"along b": 1.76, "at 8° from c": 1.8, "nearly perpendicular to the bc plane": 1.86}, "birefringence_at_long_wavelengths": 0.096, "birefringence_at_589_nm": 0.105, "abbe_number": 36, "onset_of_direct_absorption_at_1_per_μm_eV": 4.91, "onset_above_band_gap_eV": 0.15, "onset_of_direct_absorption_at_10_per_μm_eV": 5.69, "direct_absorption_at_589_nm_per_μm": 0, "efficiency_of_an_ideal_solar_cell_0.5_μm_thick_by_direct_absorption_percent": 0.0}, "ground_state": {"method": "r²SCAN+U+rVV10", "program": "dft", "energy_above_hull_meV_per_atom": 1, "magnetic_order": "antiferromagnetic", "kind_of_order_is_decided_in_this_method": false}, "notes_on_the_results": {"notes": ["Every transition is moved up by 0.84 eV, which makes the least direct gap 4.76 eV, as in HSE06. That is also its band gap.", "The transition across r²SCAN+U+rVV10's least direct gap is forbidden or nearly so: its Kane energy 2|p|²/m is under 0.01 eV. The first transition at that point whose mean Kane energy is 1 eV or more lies 0.13 eV higher.", "Some polarisation reaches 1 per μm at 4.88 eV, and at 5.09 eV all of them do, a spread of 0.20 eV. The first polarisation lies along c and the last at 7° from a, 79° apart.", "Up to 12 eV, the mean ε₂, smoothed by 0.1 eV, has peaks of 3.8 at 8.7 eV and 4.7 at 10.6 eV.", "The remaining notes are on the crystal's structure and ground state.", "The magnetic order is undecided, since the lowest states are too close to rank with confidence.", "The gap depends on the order: in r²SCAN+U+rVV10 and on the same k-points, another state, with a net moment of 5.0 μB per formula unit, has a gap that is 0.09 eV narrower."]}, "run_times": {"this_property": ["HSE06 single point with band energies (22 atoms, 16 k-points, bands at 3 k-points, spin-polarised): 38 s on 32 vCPUs (Intel Xeon).", "r²SCAN+U+rVV10 single point with independent-particle optics (22 atoms, 72 k-points, 36-point k-mesh for the optics, 215 bands, k·p interpolation between the k-points, spin-polarised): 2.1 min on 16 vCPUs (Intel Xeon).", "r²SCAN+U+rVV10 single point with independent-particle optics (22 atoms, 72 k-points, 1 k-point for the optics, 63 empty bands, spin-polarised): 2.7 min on 16 vCPUs (Intel Xeon).", "Together these used 97 vCPU-minutes."]}}